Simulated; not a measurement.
{"series": "A free film of polar orthorhombic (Pca2₁) HfO2 with (100) faces, 6 layers of cations thick, bare", "what_changes": "the strain", "about": "These values are gathered from the members' own records, and the series may have further members that aren't given here. A pair of members is compared in the methods that have both. The methods disagree on it if two put it in opposite orders, each by more than any stated margin, and it's otherwise too close to tell if one is within that margin. Signs are counted likewise. A percentage is null where the mean size is within the margin. Agreement between methods doesn't show that they're right.", "quantities": [{"quantity": "the mean surface energy of its two faces, in J/m²", "methods_and_checks": ["Single points, in VASP unless another code is named, on r²SCAN+rVV10 structures that the learned potential PET-MAD searched, at 0 K with static nuclei. One-shot HSE06 is HSE06's energy and levels on r²SCAN+rVV10's orbitals, without self-consistency. r²SCAN+rVV10's bare surface energies, as means over Wulff shapes, against 17 measured on oxides, nearly all by calorimetry on powders: 28% off on average (our mark is 25%), and 7 are too large in size; the changes between them are 79% off (mark 50%), and 37 of 49 go the right way. This missed our marks. The measurements disagree too: monoclinic ZrO2 has 3.45 J/m² by its heat of solution (Radha et al., 2009), and 1.93 by that of adsorbing water (Drazin and Castro, 2015). r²SCAN+rVV10's shifts of the outer atoms, against 18 from diffraction on TiO2, Al2O3, MgO and ZnO: 64% off on average (our mark is 40%), and 12 are too large in size; 16 of 18 have the right sign. This missed our marks. A search with twice the effort, from another seed, found a lower form, by over 0.02 J/m², in 0 of 40 bare films that keep their phase. The largest gain was 0.00 J/m², or 0% of their mean surface energy. The records give the forms so found, but a film with no such start may have missed as much."], "members": [{"member": "at -3% biaxial strain", "r²SCAN+rVV10": 2.056, "r²SCAN": 1.749, "PBEsol": 1.68, "LDA": 1.973, "one-shot HSE06": 1.564, "HSE06": 1.554}, {"member": "at -1.5% biaxial strain", "r²SCAN+rVV10": 2.014, "r²SCAN": 1.719, "PBEsol": 1.651, "LDA": 1.937, "one-shot HSE06": 1.543, "HSE06": 1.535}, {"member": "at its crystal's own lattice", "note": "A film that we count as having left this phase is 0.06 J/m² lower in r²SCAN+rVV10.", "r²SCAN+rVV10": 1.987, "r²SCAN": 1.702, "PBEsol": 1.633, "LDA": 1.912, "one-shot HSE06": 1.531, "HSE06": 1.525}, {"member": "at +1.5% biaxial strain", "note": "A film that we count as having left this phase is 0.18 J/m² lower in r²SCAN+rVV10. Any faces with which it leaves its phase are passed over, so its faces needn't be those that it has at other thicknesses.", "r²SCAN+rVV10": 1.965, "r²SCAN": 1.688, "PBEsol": 1.622, "LDA": 1.896, "one-shot HSE06": 1.523, "HSE06": 1.518}, {"member": "at +3% biaxial strain", "note": "A film that we count as having left this phase is 0.25 J/m² lower in r²SCAN+rVV10. Any faces with which it leaves its phase are passed over, so its faces needn't be those that it has at other thicknesses. The lowest form with which it passes our marks differs from those of the like films of Hf0.5Zr0.5O2 and ZrO2.", "r²SCAN+rVV10": 1.865, "r²SCAN": 1.569, "PBEsol": 1.494, "LDA": 1.746, "one-shot HSE06": 1.343, "HSE06": 1.335}, {"member": "with its lattice free", "note": "It has left its phase, as it was cut, and its middle fits the polar orthorhombic (Pmn2₁) crystal. The levels' k-mesh misses the film's lowest empty level, so its electron affinity and gap aren't given."}], "agreement": {"margin": 0.02, "all methods": {"on_each_member's_sign": {"agree": 5, "disagree": 0}, "on_each_pair's_order": {"agree": 6, "disagree": 0, "too_close_to_tell": 4}}, "r²SCAN against r²SCAN+rVV10": {"on_each_member's_sign": {"agree": 5, "disagree": 0}, "on_each_pair's_order": {"agree": 8, "disagree": 0, "too_close_to_tell": 2}, "mean_difference": -0.292, "mean_absolute_difference_as_percent_of_the_mean_size": 14.8, "mean_absolute_difference_in_changes_between_members_as_percent_of_their_mean_size": 16.5}, "PBEsol against r²SCAN+rVV10": {"on_each_member's_sign": {"agree": 5, "disagree": 0}, "on_each_pair's_order": {"agree": 8, "disagree": 0, "too_close_to_tell": 2}, "mean_difference": -0.361, "mean_absolute_difference_as_percent_of_the_mean_size": 18.3, "mean_absolute_difference_in_changes_between_members_as_percent_of_their_mean_size": 19.3}, "LDA against r²SCAN+rVV10": {"on_each_member's_sign": {"agree": 5, "disagree": 0}, "on_each_pair's_order": {"agree": 9, "disagree": 0, "too_close_to_tell": 1}, "mean_difference": -0.0846, "mean_absolute_difference_as_percent_of_the_mean_size": 4.3, "mean_absolute_difference_in_changes_between_members_as_percent_of_their_mean_size": 25.1}, "one-shot HSE06 against r²SCAN+rVV10": {"on_each_member's_sign": {"agree": 5, "disagree": 0}, "on_each_pair's_order": {"agree": 7, "disagree": 0, "too_close_to_tell": 3}, "mean_difference": -0.477, "mean_absolute_difference_as_percent_of_the_mean_size": 24.1, "mean_absolute_difference_in_changes_between_members_as_percent_of_their_mean_size": 45.5}, "HSE06 against r²SCAN+rVV10": {"on_each_member's_sign": {"agree": 5, "disagree": 0}, "on_each_pair's_order": {"agree": 6, "disagree": 0, "too_close_to_tell": 4}, "mean_difference": -0.484, "mean_absolute_difference_as_percent_of_the_mean_size": 24.5, "mean_absolute_difference_in_changes_between_members_as_percent_of_their_mean_size": 47.8}}}, {"quantity": "the film's energy over the compound's usual crystal, in meV per cation", "methods_and_checks": ["Single points, in VASP unless another code is named, on r²SCAN+rVV10 structures that the learned potential PET-MAD searched, at 0 K with static nuclei. One-shot HSE06 is HSE06's energy and levels on r²SCAN+rVV10's orbitals, without self-consistency. r²SCAN+rVV10's bare surface energies, as means over Wulff shapes, against 17 measured on oxides, nearly all by calorimetry on powders: 28% off on average (our mark is 25%), and 7 are too large in size; the changes between them are 79% off (mark 50%), and 37 of 49 go the right way. This missed our marks. The measurements disagree too: monoclinic ZrO2 has 3.45 J/m² by its heat of solution (Radha et al., 2009), and 1.93 by that of adsorbing water (Drazin and Castro, 2015). r²SCAN+rVV10's shifts of the outer atoms, against 18 from diffraction on TiO2, Al2O3, MgO and ZnO: 64% off on average (our mark is 40%), and 12 are too large in size; 16 of 18 have the right sign. This missed our marks. A search with twice the effort, from another seed, found a lower form, by over 0.02 J/m², in 0 of 40 bare films that keep their phase. The largest gain was 0.00 J/m², or 0% of their mean surface energy. The records give the forms so found, but a film with no such start may have missed as much."], "members": [{"member": "at -3% biaxial strain", "r²SCAN+rVV10": 634.9, "r²SCAN": 591.5, "PBEsol": 554.5, "LDA": 577.2, "one-shot HSE06": 551.0, "HSE06": 549.3}, {"member": "at -1.5% biaxial strain", "r²SCAN+rVV10": 579.5, "r²SCAN": 528.6, "PBEsol": 501.6, "LDA": 543.1, "one-shot HSE06": 490.5, "HSE06": 489.1}, {"member": "at its crystal's own lattice", "note": "A film that we count as having left this phase is 0.06 J/m² lower in r²SCAN+rVV10.", "r²SCAN+rVV10": 566.9, "r²SCAN": 508.9, "PBEsol": 489.2, "LDA": 551.1, "one-shot HSE06": 474.3, "HSE06": 473.2}, {"member": "at +1.5% biaxial strain", "note": "A film that we count as having left this phase is 0.18 J/m² lower in r²SCAN+rVV10. Any faces with which it leaves its phase are passed over, so its faces needn't be those that it has at other thicknesses.", "r²SCAN+rVV10": 598.3, "r²SCAN": 533.3, "PBEsol": 518.6, "LDA": 602.7, "one-shot HSE06": 503.2, "HSE06": 502.4}, {"member": "at +3% biaxial strain", "note": "A film that we count as having left this phase is 0.25 J/m² lower in r²SCAN+rVV10. Any faces with which it leaves its phase are passed over, so its faces needn't be those that it has at other thicknesses. The lowest form with which it passes our marks differs from those of the like films of Hf0.5Zr0.5O2 and ZrO2.", "r²SCAN+rVV10": 651.1, "r²SCAN": 572.0, "PBEsol": 556.5, "LDA": 658.9, "one-shot HSE06": 528.8, "HSE06": 527.1}, {"member": "with its lattice free", "note": "It has left its phase, as it was cut, and its middle fits the polar orthorhombic (Pmn2₁) crystal. The levels' k-mesh misses the film's lowest empty level, so its electron affinity and gap aren't given.", "r²SCAN+rVV10": 449.1, "r²SCAN": 393.9, "PBEsol": 370.0, "LDA": 422.4, "one-shot HSE06": 360.8, "HSE06": 360.0}], "agreement": {"margin": 3.0, "all methods": {"on_each_member's_sign": {"agree": 6, "disagree": 0}, "on_each_pair's_order": {"agree": 12, "disagree": 3}}, "r²SCAN against r²SCAN+rVV10": {"on_each_member's_sign": {"agree": 6, "disagree": 0}, "on_each_pair's_order": {"agree": 14, "disagree": 1}, "mean_difference": -58.6, "mean_absolute_difference_as_percent_of_the_mean_size": 10.1, "mean_absolute_difference_in_changes_between_members_as_percent_of_their_mean_size": 18.1}, "PBEsol against r²SCAN+rVV10": {"on_each_member's_sign": {"agree": 6, "disagree": 0}, "on_each_pair's_order": {"agree": 14, "disagree": 0, "too_close_to_tell": 1}, "mean_difference": -81.6, "mean_absolute_difference_as_percent_of_the_mean_size": 14.1, "mean_absolute_difference_in_changes_between_members_as_percent_of_their_mean_size": 7.5}, "LDA against r²SCAN+rVV10": {"on_each_member's_sign": {"agree": 6, "disagree": 0}, "on_each_pair's_order": {"agree": 13, "disagree": 2}, "mean_difference": -20.7, "mean_absolute_difference_as_percent_of_the_mean_size": 4.3, "mean_absolute_difference_in_changes_between_members_as_percent_of_their_mean_size": 37.4}, "one-shot HSE06 against r²SCAN+rVV10": {"on_each_member's_sign": {"agree": 6, "disagree": 0}, "on_each_pair's_order": {"agree": 14, "disagree": 1}, "mean_difference": -95.2, "mean_absolute_difference_as_percent_of_the_mean_size": 16.4, "mean_absolute_difference_in_changes_between_members_as_percent_of_their_mean_size": 17.5}, "HSE06 against r²SCAN+rVV10": {"on_each_member's_sign": {"agree": 6, "disagree": 0}, "on_each_pair's_order": {"agree": 14, "disagree": 1}, "mean_difference": -96.5, "mean_absolute_difference_as_percent_of_the_mean_size": 16.6, "mean_absolute_difference_in_changes_between_members_as_percent_of_their_mean_size": 17.5}}}, {"quantity": "the film's gap, in eV", "methods_and_checks": ["Single points, in VASP unless another code is named, on r²SCAN+rVV10 structures that the learned potential PET-MAD searched, at 0 K with static nuclei. One-shot HSE06 is HSE06's energy and levels on r²SCAN+rVV10's orbitals, without self-consistency. The crystals' ionisation energies in HSE06, one-shot or self-consistent, against 9 from photoemission on oxides and GaN: 7% off on average (our mark is 10%), and 3 are too large in size; the changes between them are 71% off (mark 50%), and 24 of 27 go the right way. This missed our marks. A search with twice the effort, from another seed, found a lower form, by over 0.02 J/m², in 0 of 40 bare films that keep their phase. The largest gain was 0.00 J/m², or 0% of their mean surface energy. The records give the forms so found, but a film with no such start may have missed as much. One-shot gaps are wider than self-consistent ones by 10% in TiO2, 32% in CeO2, and within 5% of them in our other compounds that had both."], "members": [{"member": "at -3% biaxial strain", "r²SCAN+rVV10": 4.45, "one-shot HSE06": 5.68, "HSE06": 5.58}, {"member": "at -1.5% biaxial strain", "r²SCAN+rVV10": 4.38, "one-shot HSE06": 5.62, "HSE06": 5.51}, {"member": "at its crystal's own lattice", "note": "A film that we count as having left this phase is 0.06 J/m² lower in r²SCAN+rVV10.", "r²SCAN+rVV10": 4.29, "one-shot HSE06": 5.54, "HSE06": 5.42}, {"member": "at +1.5% biaxial strain", "note": "A film that we count as having left this phase is 0.18 J/m² lower in r²SCAN+rVV10. Any faces with which it leaves its phase are passed over, so its faces needn't be those that it has at other thicknesses.", "r²SCAN+rVV10": 4.22, "one-shot HSE06": 5.47, "HSE06": 5.35}, {"member": "at +3% biaxial strain", "note": "A film that we count as having left this phase is 0.25 J/m² lower in r²SCAN+rVV10. Any faces with which it leaves its phase are passed over, so its faces needn't be those that it has at other thicknesses. The lowest form with which it passes our marks differs from those of the like films of Hf0.5Zr0.5O2 and ZrO2.", "r²SCAN+rVV10": 4.44, "one-shot HSE06": 5.73, "HSE06": 5.58}, {"member": "with its lattice free", "note": "It has left its phase, as it was cut, and its middle fits the polar orthorhombic (Pmn2₁) crystal. The levels' k-mesh misses the film's lowest empty level, so its electron affinity and gap aren't given."}], "agreement": {"margin": 0.05, "all methods": {"on_each_member's_sign": {"agree": 5, "disagree": 0}, "on_each_pair's_order": {"agree": 9, "disagree": 0, "too_close_to_tell": 1}}, "one-shot HSE06 against r²SCAN+rVV10": {"on_each_member's_sign": {"agree": 5, "disagree": 0}, "on_each_pair's_order": {"agree": 9, "disagree": 0, "too_close_to_tell": 1}, "mean_difference": 1.25, "mean_absolute_difference_as_percent_of_the_mean_size": 28.7, "mean_absolute_difference_in_changes_between_members_as_percent_of_their_mean_size": 21.3}, "HSE06 against r²SCAN+rVV10": {"on_each_member's_sign": {"agree": 5, "disagree": 0}, "on_each_pair's_order": {"agree": 9, "disagree": 0, "too_close_to_tell": 1}, "mean_difference": 1.13, "mean_absolute_difference_as_percent_of_the_mean_size": 26.0, "mean_absolute_difference_in_changes_between_members_as_percent_of_their_mean_size": 3.3}}}, {"quantity": "the crystal's ionisation energy through the film's faces, as their mean, in eV", "methods_and_checks": ["Single points, in VASP unless another code is named, on r²SCAN+rVV10 structures that the learned potential PET-MAD searched, at 0 K with static nuclei. One-shot HSE06 is HSE06's energy and levels on r²SCAN+rVV10's orbitals, without self-consistency. The crystals' ionisation energies in HSE06, one-shot or self-consistent, against 9 from photoemission on oxides and GaN: 7% off on average (our mark is 10%), and 3 are too large in size; the changes between them are 71% off (mark 50%), and 24 of 27 go the right way. This missed our marks. A search with twice the effort, from another seed, found a lower form, by over 0.02 J/m², in 0 of 40 bare films that keep their phase. The largest gain was 0.00 J/m², or 0% of their mean surface energy. The records give the forms so found, but a film with no such start may have missed as much. One-shot gaps are wider than self-consistent ones by 10% in TiO2, 32% in CeO2, and within 5% of them in our other compounds that had both."], "members": [{"member": "at -3% biaxial strain", "r²SCAN+rVV10": 8.17, "one-shot HSE06": 8.92, "HSE06": 8.93}, {"member": "at -1.5% biaxial strain", "r²SCAN+rVV10": 8.14, "one-shot HSE06": 8.9, "HSE06": 8.9}, {"member": "at its crystal's own lattice", "note": "A film that we count as having left this phase is 0.06 J/m² lower in r²SCAN+rVV10.", "r²SCAN+rVV10": 8.04, "one-shot HSE06": 8.8, "HSE06": 8.79}, {"member": "at +1.5% biaxial strain", "note": "A film that we count as having left this phase is 0.18 J/m² lower in r²SCAN+rVV10. Any faces with which it leaves its phase are passed over, so its faces needn't be those that it has at other thicknesses.", "r²SCAN+rVV10": 7.94, "one-shot HSE06": 8.7, "HSE06": 8.69}, {"member": "at +3% biaxial strain", "note": "A film that we count as having left this phase is 0.25 J/m² lower in r²SCAN+rVV10. Any faces with which it leaves its phase are passed over, so its faces needn't be those that it has at other thicknesses. The lowest form with which it passes our marks differs from those of the like films of Hf0.5Zr0.5O2 and ZrO2.", "r²SCAN+rVV10": 7.74, "one-shot HSE06": 8.47, "HSE06": 8.47}, {"member": "with its lattice free", "note": "It has left its phase, as it was cut, and its middle fits the polar orthorhombic (Pmn2₁) crystal. The levels' k-mesh misses the film's lowest empty level, so its electron affinity and gap aren't given."}], "agreement": {"margin": 0.05, "all methods": {"on_each_member's_sign": {"agree": 5, "disagree": 0}, "on_each_pair's_order": {"agree": 9, "disagree": 0, "too_close_to_tell": 1}}, "one-shot HSE06 against r²SCAN+rVV10": {"on_each_member's_sign": {"agree": 5, "disagree": 0}, "on_each_pair's_order": {"agree": 9, "disagree": 0, "too_close_to_tell": 1}, "mean_difference": 0.752, "mean_absolute_difference_as_percent_of_the_mean_size": 9.4, "mean_absolute_difference_in_changes_between_members_as_percent_of_their_mean_size": 6.6}, "HSE06 against r²SCAN+rVV10": {"on_each_member's_sign": {"agree": 5, "disagree": 0}, "on_each_pair's_order": {"agree": 9, "disagree": 0, "too_close_to_tell": 1}, "mean_difference": 0.75, "mean_absolute_difference_as_percent_of_the_mean_size": 9.4, "mean_absolute_difference_in_changes_between_members_as_percent_of_their_mean_size": 6.6}}}, {"quantity": "the mean surface stress, in N/m", "methods_and_checks": ["Single points, in VASP unless another code is named, on r²SCAN+rVV10 structures that the learned potential PET-MAD searched, at 0 K with static nuclei. One-shot HSE06 is HSE06's energy and levels on r²SCAN+rVV10's orbitals, without self-consistency. It hasn't been checked against measurements. A search with twice the effort, from another seed, found a lower form, by over 0.02 J/m², in 0 of 40 bare films that keep their phase. The largest gain was 0.00 J/m², or 0% of their mean surface energy. The records give the forms so found, but a film with no such start may have missed as much."], "members": [{"member": "at -3% biaxial strain", "r²SCAN+rVV10": 0.43}, {"member": "at -1.5% biaxial strain", "r²SCAN+rVV10": 0.95}, {"member": "at its crystal's own lattice", "note": "A film that we count as having left this phase is 0.06 J/m² lower in r²SCAN+rVV10.", "r²SCAN+rVV10": 1.2}, {"member": "at +1.5% biaxial strain", "note": "A film that we count as having left this phase is 0.18 J/m² lower in r²SCAN+rVV10. Any faces with which it leaves its phase are passed over, so its faces needn't be those that it has at other thicknesses.", "r²SCAN+rVV10": 1.29}, {"member": "at +3% biaxial strain", "note": "A film that we count as having left this phase is 0.25 J/m² lower in r²SCAN+rVV10. Any faces with which it leaves its phase are passed over, so its faces needn't be those that it has at other thicknesses. The lowest form with which it passes our marks differs from those of the like films of Hf0.5Zr0.5O2 and ZrO2.", "r²SCAN+rVV10": -3.7}]}, {"quantity": "the polar shift in the film's middle, as a percentage of the crystal's", "methods_and_checks": ["Single points, in VASP unless another code is named, on r²SCAN+rVV10 structures that the learned potential PET-MAD searched, at 0 K with static nuclei. One-shot HSE06 is HSE06's energy and levels on r²SCAN+rVV10's orbitals, without self-consistency. It hasn't been checked against measurements. A search with twice the effort, from another seed, found a lower form, by over 0.02 J/m², in 0 of 40 bare films that keep their phase. The largest gain was 0.00 J/m², or 0% of their mean surface energy. The records give the forms so found, but a film with no such start may have missed as much."], "members": [{"member": "at -3% biaxial strain", "r²SCAN+rVV10": 90.0}, {"member": "at -1.5% biaxial strain", "r²SCAN+rVV10": 88.0}, {"member": "at its crystal's own lattice", "note": "A film that we count as having left this phase is 0.06 J/m² lower in r²SCAN+rVV10.", "r²SCAN+rVV10": 87.0}, {"member": "at +1.5% biaxial strain", "note": "A film that we count as having left this phase is 0.18 J/m² lower in r²SCAN+rVV10. Any faces with which it leaves its phase are passed over, so its faces needn't be those that it has at other thicknesses.", "r²SCAN+rVV10": 85.0}, {"member": "at +3% biaxial strain", "note": "A film that we count as having left this phase is 0.25 J/m² lower in r²SCAN+rVV10. Any faces with which it leaves its phase are passed over, so its faces needn't be those that it has at other thicknesses. The lowest form with which it passes our marks differs from those of the like films of Hf0.5Zr0.5O2 and ZrO2.", "r²SCAN+rVV10": 64.0}, {"member": "with its lattice free", "note": "It has left its phase, as it was cut, and its middle fits the polar orthorhombic (Pmn2₁) crystal. The levels' k-mesh misses the film's lowest empty level, so its electron affinity and gap aren't given."}]}]}